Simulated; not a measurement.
{"material": "amorphous SiO₂/largely crystalline HfO₂ with an oxide layer of 50% Dy and 50% W", "family": "dipole layers between amorphous silica and largely crystalline hafnia", "design": {"dopant": "Dy", "codopant": "W", "share": 50}, "added_cations_1e14_per_cm2": {"Dy": 3.63, "W": 3.63}, "method": "Learned potentials made this structure. NEP89 quenched the two films, and PET-MAD relaxed them, and then, with every mass set to 25 u, melted the middle of the stack at 5000 K, held it at 3200 K for 4.5 ps, cooled it to 1400 K in 9 ps and then to 100 K, and relaxed it. r²SCAN in our DFT code at 500 eV (PAW, Γ point, dipole correction) then relaxed it for up to 12 steps, towards 0.12 eV/Å. Atoms tagged 0 stayed where the potentials put them, and those tagged 2 moved as one body. The undoped stacks' and crystalline oxides' values were calculated beforehand in our DFT code, with the same PAW files. A threshold shift is the vacuum step of a blank, which is the same stack with a layer of HfO₂, less this stack's. The learned potential is poor for open 4f shells, so it melted Y in place of Dy, and only the DFT relaxation tells the two apart. There Dy is trivalent, with its 4f electrons held in the core, so their levels are left out of the gap.", "check_against_measurements": "This method missed its check: for six elements, differences between mean shifts were 0.32 V off, where 0.25 was allowed and predicting no change gives 0.44. That supports a large change's direction, and not its size. The other quantities are unchecked. Measured with Dy alone, in other stacks: about −0.25 V from a 1 nm cap, of which an unknown share reached the interface (Van Elshocht et al., Journal of Vacuum Science and Technology B 27, 209, 2009). No measured shift was compared for W.", "limits": "There is no silicon channel, gate metal or fixed charge, and the layer was put at the interface by hand. The potentials have no explicit long-range electrostatics. PET-MAD's energies favour large dipoles more than r²SCAN's do, so it probably exaggerates differences between layers. The slab's free faces can set its gap. The melt's height is fixed by an assumed volume for each oxide, which the added thickness mostly repeats.", "note": "This is one small glass. Its step scatters from glass to glass by 0.6 to 1.2 V, depending on the layer, so only the mean of many is a prediction. A state's shares are as our DFT code divides it among the atoms, and another division would give other shares.", "caution": "Some of these results are doubtful; see the notes after them.", "zero_of_the_shifts": "The blank only adds HfO₂ to HfO₂, which should shift nothing, yet its vacuum step lies 0.26 ± 0.05 V from that of the stack with no layer, for an unknown cause. So the zero of these shifts is unsure by about that much, and those from the blank were mostly more negative than the measured ones.", "threshold_shift_of_all_cells_V": {"mean": -0.297, "standard_error": 0.073, "cells": 128, "mean_from_the_stack_with_no_layer": -0.032}, "r2SCAN": {"vacuum_step_hafnia_less_silica_eV": -0.711, "slab_gap_eV": 2.419, "highest_filled_state_shares": {"O": 0.95, "Si": 0.0, "Hf": 0.05, "W": 0.0, "Dy": 0.0}, "lowest_empty_state_shares": {"O": 0.4, "Si": 0.0, "Hf": 0.04, "W": 0.55, "Dy": 0.01}, "threshold_shift_V": -0.964, "largest_force_left_eV_per_angstrom": 0.113, "dopants": {"Dy": {"effective_coordination_number": 5.43, "oxygen_bond_angstrom": 2.275, "share_of_its_oxygens_on_Si": 0.23, "share_of_its_oxygens_on_Hf": 0.55}, "W": {"effective_coordination_number": 4.87, "oxygen_bond_angstrom": 1.865, "share_of_its_oxygens_on_Si": 0.15, "share_of_its_oxygens_on_Hf": 0.45}}, "Si_O_Si_bridges": 43, "oxygens_on_one_Si": 10, "O_O_bonds": 0}, "structure_from_the_learned_potentials": {"cell_angstrom": [10.5, 10.5, 30.0], "elements": "O O O Si O O O Si Si Si O O O O Si O O O O O O O O O O Si Si O O O Si Si O Si O O Si O O O Si Si Si O Si O O Si O O O O O O O O Si O Si O O Si Si O Si O Si Si O Si O O O Hf O O Hf O O Hf O O O Hf O O Hf Hf Hf O O Hf Hf O O O Hf Hf O O O O O O O Hf O Hf Hf Hf O O O O O O O Hf O O Hf O O Hf O Hf O O O Hf Hf O Hf O O O O O O O O Hf Hf O O O W Dy O O O Dy O O W O W O W O O O O O Dy O Dy O O O", "tags": "10011101101011011000001010011010111000100000101001110010001011000011011122122111111212222111221121222212211112121222111122112111111121211222212111111111111111111111111111", "positions_angstrom": [[6.674, 1.329, 12.17], [8.244, 7.063, 5.234], [1.873, 1.411, 7.053], [5.437, 5.489, 15.477], [8.086, 5.114, 14.045], [2.292, 6.046, 10.235], [1.326, 9.439, 7.322], [6.957, 6.725, 10.689], [9.678, 2.686, 9.688], [7.905, 9.722, 8.529], [10.089, 4.214, 18.798], [9.821, 8.393, 6.512], [8.118, 6.778, 11.847], [2.533, 0.946, 15.158], [4.308, 3.884, 6.442], [2.626, 1.096, 11.512], [6.019, 2.801, 9.843], [9.495, 9.501, 8.858], [7.973, 9.884, 5.318], [5.726, 4.216, 5.718], [7.394, 2.097, 5.586], [3.8, 10.243, 7.547], [0.832, 1.834, 13.263], [7.485, 3.846, 7.635], [7.373, 5.773, 9.472], [7.238, 3.66, 6.022], [0.405, 1.994, 6.802], [0.276, 1.945, 10.63], [5.589, 6.287, 11.423], [1.698, 5.361, 7.789], [1.251, 1.902, 14.842], [2.68, 9.256, 8.169], [3.896, 3.975, 10.503], [3.266, 10.137, 11.082], [8.35, 2.522, 10.654], [7.784, 0.582, 7.648], [1.443, 4.853, 6.258], [3.001, 4.612, 5.748], [4.471, 9.662, 15.59], [8.394, 4.509, 5.244], [8.338, 4.94, 8.493], [3.43, 1.327, 7.442], [1.965, 6.646, 8.728], [0.536, 7.417, 8.785], [6.188, 9.578, 10.793], [4.382, 4.26, 8.046], [9.537, 4.283, 9.39], [0.031, 8.687, 7.914], [7.431, 8.528, 7.49], [2.428, 9.608, 9.764], [4.785, 10.276, 10.491], [6.417, 9.294, 12.39], [0.649, 3.451, 6.165], [0.347, 5.81, 5.455], [7.345, 10.313, 9.941], [4.195, 2.248, 6.355], [9.213, 5.822, 5.77], [9.158, 5.789, 7.397], [5.222, 5.157, 12.504], [9.852, 1.128, 5.922], [3.579, 5.224, 12.561], [1.4, 2.135, 11.766], [8.248, 0.815, 6.094], [3.086, 7.684, 8.109], [8.273, 8.459, 6.075], [10.147, 2.132, 8.197], [2.746, 4.824, 11.204], [4.585, 3.236, 9.29], [3.798, 1.894, 8.914], [6.818, 2.616, 11.248], [3.443, 9.146, 12.362], [6.453, 8.117, 10.071], [9.171, 0.93, 22.491], [5.248, 9.766, 23.192], [7.278, 6.845, 21.794], [3.974, 2.624, 24.389], [5.447, 6.087, 22.879], [5.023, 9.248, 20.923], [9.526, 7.843, 22.04], [1.122, 5.696, 19.419], [9.924, 5.736, 20.833], [7.821, 9.351, 20.497], [2.045, 8.604, 19.345], [2.867, 7.649, 24.135], [7.71, 2.491, 16.759], [1.079, 4.3, 22.696], [5.341, 2.554, 22.849], [7.801, 0.887, 24.027], [0.41, 6.296, 22.679], [4.743, 0.173, 18.176], [9.569, 4.133, 15.924], [8.84, 0.716, 20.111], [2.627, 4.302, 23.998], [3.428, 9.604, 24.584], [8.943, 3.741, 22.262], [5.025, 6.028, 20.676], [0.009, 2.498, 22.956], [3.214, 3.672, 16.807], [6.046, 8.035, 23.68], [6.896, 5.874, 24.376], [3.833, 4.207, 22.353], [6.362, 4.272, 22.472], [1.974, 3.836, 20.087], [8.761, 9.408, 23.989], [1.173, 8.244, 23.226], [7.951, 8.138, 16.361], [4.907, 4.265, 18.265], [3.547, 7.646, 20.408], [8.762, 4.055, 20.298], [8.022, 7.508, 23.55], [7.674, 2.453, 19.897], [9.17, 2.557, 24.508], [7.362, 7.88, 18.393], [1.496, 2.632, 24.561], [1.598, 6.058, 24.44], [1.151, 0.641, 23.02], [7.546, 5.547, 19.455], [8.553, 7.35, 20.258], [10.314, 2.338, 20.681], [10.307, 7.34, 18.902], [10.258, 9.737, 22.427], [3.901, 7.677, 22.477], [10.377, 9.979, 20.509], [8.894, 0.844, 16.797], [6.185, 10.444, 24.766], [3.901, 4.273, 20.329], [7.248, 7.802, 14.464], [2.474, 2.021, 17.845], [1.418, 7.367, 16.808], [0.835, 2.65, 18.894], [5.803, 6.154, 18.601], [3.134, 6.028, 19.109], [7.933, 4.2, 23.874], [5.459, 6.026, 13.919], [6.464, 0.825, 22.462], [1.865, 6.55, 21.159], [4.851, 7.904, 18.729], [6.695, 2.639, 24.357], [9.326, 5.933, 23.886], [3.851, 0.827, 22.513], [4.052, 5.915, 24.398], [6.102, 9.418, 19.294], [2.726, 1.023, 24.16], [4.977, 2.646, 20.453], [9.762, 9.283, 17.23], [2.086, 9.953, 17.213], [0.912, 8.635, 17.905], [5.987, 2.199, 18.456], [8.321, 2.248, 14.125], [1.648, 3.752, 11.688], [9.983, 1.188, 18.447], [0.681, 5.512, 15.609], [6.185, 4.058, 15.496], [10.471, 1.377, 15.684], [8.034, 3.663, 15.14], [7.849, 10.056, 15.588], [3.642, 0.387, 16.625], [7.454, 0.34, 18.431], [8.886, 7.075, 13.558], [4.552, 2.026, 16.439], [3.881, 5.333, 15.831], [1.82, 3.408, 15.219], [6.212, 6.483, 16.528], [9.36, 8.762, 13.217], [7.99, 0.12, 13.373], [6.179, 3.876, 12.226], [4.934, 8.409, 13.684], [10.475, 6.24, 13.533], [1.616, 4.628, 17.528], [9.345, 6.999, 15.605]]}, "structure_after_r2SCAN": {"cell_angstrom": [10.5, 10.5, 30.0], "elements": "O O O Si O O O Si Si Si O O O O Si O O O O O O O O O O Si Si O O O Si Si O Si O O Si O O O Si Si Si O Si O O Si O O O O O O O O Si O Si O O Si Si O Si O Si Si O Si O O O Hf O O Hf O O Hf O O O Hf O O Hf Hf Hf O O Hf Hf O O O Hf Hf O O O O O O O Hf O Hf Hf Hf O O O O O O O Hf O O Hf O O Hf O Hf O O O Hf Hf O Hf O O O O O O O O Hf Hf O O O W Dy O O O Dy O O W O W O W O O O O O Dy O Dy O O O", "tags": "10011101101011011000001010011010111000100000101001110010001011000011011122122111111212222111221121222212211112121222111122112111111121211222212111111111111111111111111111", "positions_angstrom": [[6.538, 1.316, 12.074], [8.244, 7.063, 5.234], [1.873, 1.411, 7.053], [5.434, 5.543, 15.271], [8.077, 5.139, 13.827], [2.274, 6.042, 10.224], [1.326, 9.439, 7.322], [6.825, 6.761, 10.553], [9.636, 2.66, 9.676], [7.905, 9.722, 8.529], [10.061, 4.175, 18.545], [9.821, 8.393, 6.512], [7.979, 6.849, 11.703], [2.496, 0.99, 14.965], [4.308, 3.884, 6.442], [2.596, 1.115, 11.477], [6.025, 2.86, 9.786], [9.495, 9.501, 8.858], [7.973, 9.884, 5.318], [5.726, 4.216, 5.718], [7.394, 2.097, 5.586], [3.8, 10.243, 7.547], [0.726, 1.812, 13.163], [7.485, 3.846, 7.635], [7.345, 5.846, 9.354], [7.238, 3.66, 6.022], [0.405, 1.994, 6.802], [0.238, 1.896, 10.578], [5.464, 6.18, 11.182], [1.698, 5.361, 7.789], [1.212, 1.956, 14.709], [2.68, 9.256, 8.169], [3.84, 3.931, 10.502], [3.234, 10.163, 11.049], [8.316, 2.466, 10.646], [7.784, 0.582, 7.648], [1.443, 4.853, 6.258], [3.001, 4.612, 5.748], [4.429, 9.742, 15.463], [8.394, 4.509, 5.244], [8.338, 4.94, 8.493], [3.43, 1.327, 7.442], [1.965, 6.646, 8.728], [0.536, 7.417, 8.785], [6.106, 9.61, 10.74], [4.382, 4.26, 8.046], [9.489, 4.268, 9.424], [0.031, 8.687, 7.914], [7.431, 8.528, 7.49], [2.391, 9.617, 9.748], [4.733, 10.347, 10.425], [6.356, 9.312, 12.32], [0.649, 3.451, 6.165], [0.347, 5.81, 5.455], [7.349, 10.274, 9.951], [4.195, 2.248, 6.355], [9.213, 5.822, 5.77], [9.158, 5.789, 7.397], [5.167, 5.154, 12.372], [9.852, 1.128, 5.922], [3.527, 5.204, 12.525], [1.349, 2.123, 11.704], [8.248, 0.815, 6.094], [3.086, 7.684, 8.109], [8.273, 8.459, 6.075], [10.147, 2.132, 8.197], [2.69, 4.803, 11.18], [4.565, 3.242, 9.283], [3.798, 1.894, 8.914], [6.769, 2.62, 11.206], [3.427, 9.152, 12.298], [6.254, 8.152, 9.987], [9.138, 0.933, 22.229], [5.214, 9.77, 22.93], [7.255, 6.842, 21.521], [3.94, 2.627, 24.127], [5.413, 6.09, 22.617], [4.961, 9.265, 20.678], [9.492, 7.849, 21.781], [1.088, 5.69, 19.153], [9.894, 5.748, 20.564], [7.752, 9.377, 20.276], [1.991, 8.6, 19.106], [2.834, 7.653, 23.874], [7.687, 2.554, 16.562], [1.046, 4.303, 22.434], [5.307, 2.557, 22.587], [7.767, 0.89, 23.765], [0.376, 6.299, 22.417], [4.68, 0.256, 18.007], [9.536, 4.216, 15.736], [8.767, 0.72, 19.904], [2.593, 4.306, 23.736], [3.394, 9.608, 24.322], [8.91, 3.746, 22.001], [4.993, 6.038, 20.416], [-0.025, 2.501, 22.694], [3.179, 3.762, 16.595], [6.013, 8.039, 23.419], [6.862, 5.878, 24.114], [3.8, 4.21, 22.091], [6.328, 4.276, 22.21], [1.942, 3.843, 19.81], [8.728, 9.411, 23.727], [1.139, 8.248, 22.964], [7.956, 8.184, 16.174], [4.864, 4.302, 18.023], [3.5, 7.664, 20.16], [8.72, 4.083, 20.045], [7.988, 7.512, 23.288], [7.642, 2.471, 19.669], [9.136, 2.56, 24.247], [7.34, 7.911, 18.181], [1.462, 2.636, 24.299], [1.564, 6.062, 24.178], [1.118, 0.644, 22.759], [7.529, 5.56, 19.19], [8.529, 7.375, 20.004], [10.304, 2.331, 20.46], [10.282, 7.333, 18.605], [10.225, 9.74, 22.166], [3.867, 7.68, 22.216], [10.307, 9.959, 20.242], [8.828, 0.892, 16.606], [6.151, 10.447, 24.505], [3.858, 4.289, 20.088], [7.244, 7.84, 14.29], [2.444, 2.074, 17.594], [1.406, 7.46, 16.501], [0.78, 2.616, 18.685], [5.767, 6.173, 18.383], [3.104, 6.044, 18.855], [7.9, 4.204, 23.612], [5.473, 6.093, 13.719], [6.431, 0.829, 22.2], [1.841, 6.547, 20.898], [4.822, 7.93, 18.493], [6.661, 2.643, 24.095], [9.292, 5.936, 23.624], [3.817, 0.831, 22.251], [4.019, 5.918, 24.136], [6.041, 9.448, 19.064], [2.693, 1.026, 23.898], [4.944, 2.669, 20.19], [9.703, 9.302, 16.991], [2.012, 10.046, 17.038], [0.877, 8.669, 17.655], [5.956, 2.244, 18.221], [8.324, 2.275, 13.929], [1.571, 3.744, 11.628], [9.916, 1.174, 18.252], [0.658, 5.574, 15.353], [6.182, 4.118, 15.31], [10.458, 1.485, 15.602], [8.026, 3.709, 14.932], [7.819, 10.103, 15.368], [3.583, 0.491, 16.462], [7.393, 0.372, 18.195], [8.86, 7.129, 13.362], [4.513, 2.1, 16.224], [3.871, 5.389, 15.592], [1.791, 3.469, 14.999], [6.17, 6.55, 16.318], [9.35, 8.804, 12.999], [7.986, 0.151, 13.179], [6.148, 3.872, 12.18], [4.911, 8.464, 13.659], [10.441, 6.286, 13.268], [1.575, 4.733, 17.256], [9.333, 7.038, 15.37]]}, "notes_on_the_results": {"known_limit": "Where our DFT code holds a lanthanide's 4f shell in the core, it uses pslibrary's PAW files with an added f projector. That projector was set by agreement with VASP, so a repeat in VASP isn't wholly independent. "}, "run_times": ["melt and quench of 2 cells with the learned potential PET-MAD, 64 runs (170 atoms): 2,054 to 5,430 s each on 4 vCPUs (AMD EPYC, Intel Xeon).", "r²SCAN relaxation in our DFT code, 128 runs (170 atoms): 115 to 960 s each on 16 vCPUs (AMD EPYC, Intel Xeon).", "HSE06 single point in our DFT code, 4 runs (170 atoms): 704 to 1,156 s each on 16 vCPUs (AMD EPYC, Intel Xeon)."]}